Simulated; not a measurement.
{"material": "amorphous La₀.₆Hf₀.₄O₁.₇ on Si₃Ge", "family": "amorphous insulators on silicon, germanium and other cubic channels", "design": {"channel": "Si3Ge", "host": "La", "guest": "Hf", "share": 0.4, "nitrogen": 0}, "what": "one periodic stack of amorphous La₀.₆Hf₀.₄O₁.₇ and Si₃Ge(001), with two interfaces", "formula": "Hf16La24Ge24O84Si64", "method": "A stack is periodic, with two abrupt interfaces on Si₃Ge(001), and has no native oxide, interlayer, hydrogen or fixed charge. The insulator has just enough extra anions to take the electrons of the faces' cut bonds. The channel is an unstrained, ordered cell of eight atoms, and not a random alloy. The insulator was melted and quenched between the faces by the learned potential PET-MAD, with every mass set to 25 u, under restraints that keep the channel whole, its back bonds free of anions, the anions apart and the film unpolarised. Then r²SCAN relaxed it for up to about eight steps at one k-point, with the channel's inner planes held, and lined up the two sides by the potentials at their atoms. The insulator's edges are medians over 6 cells of the glass alone, which PET-MAD quenched and r²SCAN relaxed. They are from PBE0 with 1/ε∞ of exact exchange, in one snapshot of PET-MAD's zero-point and 300 K vibrations. The channel's edges are HSE06's at r²SCAN's lattice, with the valence edge raised as spin–orbit coupling raises r²SCAN's. The code is our DFT code, but for the channel's lattice and spin–orbit shift and the glass's ε∞, which are VASP's.", "check_against_measurements": {"summary": "This method failed its check, against internal photoemission from one group on 12 channels and photoemission from seven groups on silicon. Between channels, a change in the insulator's conduction edge over the channel's valence edge was 0.68 eV off (root mean square), where 0.5 was allowed and predicting no change gives 0.70. A change of insulator was 0.69 eV off for electrons, against 0.64, and 0.87 for holes, against 0.92. Without silica, both were about twice as far off as predicting no change. Against internal photoemission, the conduction edges of insulators other than silica lay 0.5 eV too low on silicon, on average, and 0.5 eV too high on germanium. Barriers for holes were 0.7 eV too high on average, and Al₂O₃'s and HfO₂'s on silicon 0.9 to 2.3 eV too high. Nine of the alloy channels weren't compared, SiGe among them. The channel's gap, which the barrier for electrons subtracts, is unchecked, as are the density, the permittivity and the bonds.", "properties": {}}, "caveats": ["The potential feels no long-range field, and it sets where the ions near the interface end up, and so the interface's dipole. Melting eight pairs again in r²SCAN moved their mean barriers by up to 0.7 eV, and the standard errors leave that out.", "A stack has a gap if r²SCAN gives it over 0.3 eV at its one k-point. The others are averaged in, and the mean is unsound if they are the majority.", "By our own rule, a cell is partly crystallised if its cations' strongest Bragg peak is over half a perfect crystal's. Glassy ones have 0.15 to 0.4 of it, and some lie between.", "The hybrid's gaps of these glasses can miss those of real films by about 2 eV either way. Silica's is 9.9 eV against a measured 8.9 (Afanas'ev and Stesmans, 2000)."], "against_photoemission": "This very pair wasn't compared. In the check's AlLaO₃ on Si, the insulator's conduction edge over the channel's valence edge is within 0.1 eV of one group's measured value, and the barrier for holes is 0.36 eV above what follows from that group's gap of the insulator. In the check's LaLuO₃ on Si, the insulator's conduction edge over the channel's valence edge is 0.12 eV below one group's measured value, and the barrier for holes is 0.21 eV above what follows from that group's gap of the insulator. In the check's LaScO₃ on Si, the insulator's conduction edge over the channel's valence edge is 0.18 eV below one group's measured value, and the barrier for holes is within 0.1 eV of what follows from that group's gap of the insulator. This design may miss by another amount.", "this_stack": {"electron_barrier_ev": 2.025, "hole_barrier_ev": 2.729, "r2scan_gap_at_one_k_point_ev": 1.234}, "mean_of_all_stacks": {"electron_barrier_ev": 2.049, "hole_barrier_ev": 2.704, "percent_with_a_gap": 90.0}, "partly_crystallised": false, "strongest_bragg_peak_of_the_cations": 0.287, "mean_atom_of_the_channel_faces": {"bonds_to_insulator_anions": 2.0, "bonds_to_insulator_cations": 0.0, "bonds_along_the_face": 0.0, "share_with_under_four_bonds": 0.0}, "largest_force_left_ev_angstrom": 0.148, "quench_ps": 13.8, "structure_from_learned_potential": {"lattice_angstrom": [[10.99, 0.0, 0.0], [0.0, 10.99, 0.0], [0.0, 0.0, 30.887]], "sites_fractional": [["Si", 0.0242, 0.0124, 0.4421], ["Si", 0.2248, 0.2262, 0.4474], ["Si", 0.0282, 0.5295, 0.4493], ["Si", 0.2588, 0.7157, 0.446], ["Si", 0.5126, 0.0393, 0.4476], ["Si", 0.7363, 0.2294, 0.4449], ["Si", 0.5089, 0.5147, 0.4417], ["Si", 0.7199, 0.7253, 0.4489], ["Ge", 0.1196, 0.375, 0.4041], ["Si", 0.3734, 0.1345, 0.4014], ["Ge", 0.1381, 0.8641, 0.4044], ["Si", 0.3796, 0.6198, 0.3948], ["Ge", 0.6245, 0.3695, 0.4021], ["Si", 0.8777, 0.122, 0.4006], ["Ge", 0.6138, 0.8758, 0.406], ["Si", 0.8767, 0.6303, 0.4056], ["Si", 0.9976, 0.2504, 0.3565], ["Ge", 0.2537, 0.9992, 0.3569], ["Si", 0.0002, 0.751, 0.358], ["Ge", 0.2469, 0.494, 0.3549], ["Si", 0.4978, 0.252, 0.3556], ["Ge", 0.7482, 0.9957, 0.3574], ["Si", 0.5007, 0.753, 0.3553], ["Ge", 0.7543, 0.5014, 0.3578], ["Si", 0.1236, 0.1264, 0.3113], ["Si", 0.3764, 0.3736, 0.3113], ["Si", 0.1236, 0.6264, 0.3113], ["Si", 0.3764, 0.8736, 0.3113], ["Si", 0.6236, 0.1264, 0.3113], ["Si", 0.8764, 0.3736, 0.3113], ["Si", 0.6236, 0.6264, 0.3113], ["Si", 0.8764, 0.8736, 0.3113], ["Si", 0.9986, 0.0014, 0.2678], ["Si", 0.2514, 0.2486, 0.2678], ["Si", 0.9986, 0.5014, 0.2678], ["Si", 0.2514, 0.7486, 0.2678], ["Si", 0.4986, 0.0014, 0.2678], ["Si", 0.7514, 0.2486, 0.2678], ["Si", 0.4986, 0.5014, 0.2678], ["Si", 0.7514, 0.7486, 0.2678], ["Ge", 0.1236, 0.3736, 0.2234], ["Si", 0.3764, 0.1264, 0.2234], ["Ge", 0.1236, 0.8736, 0.2234], ["Si", 0.3764, 0.6264, 0.2234], ["Ge", 0.6236, 0.3736, 0.2234], ["Si", 0.8764, 0.1264, 0.2234], ["Ge", 0.6236, 0.8736, 0.2234], ["Si", 0.8764, 0.6264, 0.2234], ["Si", 0.9986, 0.2486, 0.1779], ["Ge", 0.2514, 0.0014, 0.1779], ["Si", 0.9986, 0.7486, 0.1779], ["Ge", 0.2514, 0.5014, 0.1779], ["Si", 0.4986, 0.2486, 0.1779], ["Ge", 0.7514, 0.0014, 0.1779], ["Si", 0.4986, 0.7486, 0.1779], ["Ge", 0.7514, 0.5014, 0.1779], ["Si", 0.1236, 0.1264, 0.1334], ["Si", 0.3764, 0.3736, 0.1334], ["Si", 0.1236, 0.6264, 0.1334], ["Si", 0.3764, 0.8736, 0.1334], ["Si", 0.6236, 0.1264, 0.1334], ["Si", 0.8764, 0.3736, 0.1334], ["Si", 0.6236, 0.6264, 0.1334], ["Si", 0.8764, 0.8736, 0.1334], ["Si", 0.0018, 0.9969, 0.09], ["Si", 0.2551, 0.2475, 0.089], ["Si", 0.9982, 0.5012, 0.0891], ["Si", 0.255, 0.7459, 0.0875], ["Si", 0.4992, 0.9986, 0.0907], ["Si", 0.7464, 0.2559, 0.0893], ["Si", 0.4993, 0.5007, 0.0868], ["Si", 0.7587, 0.744, 0.0904], ["Ge", 0.1236, 0.3723, 0.0459], ["Si", 0.3839, 0.1235, 0.0443], ["Ge", 0.1174, 0.8618, 0.0434], ["Si", 0.3826, 0.6269, 0.0396], ["Ge", 0.6174, 0.3703, 0.039], ["Si", 0.879, 0.1312, 0.0504], ["Ge", 0.6219, 0.8623, 0.0494], ["Si", 0.8822, 0.6276, 0.042], ["Si", 0.0142, 0.2295, 0.0034], ["Ge", 0.241, 0.0038, 0.0028], ["Si", 0.0236, 0.723, 0.9929], ["Ge", 0.2374, 0.5052, 0.9974], ["Si", 0.5182, 0.2175, 0.9933], ["Ge", 0.7369, 0.0141, 0.0109], ["Si", 0.5334, 0.7316, 0.9972], ["Ge", 0.742, 0.516, 0.9955], ["O", 0.3957, 0.6762, 0.64], ["O", 0.4803, 0.5713, 0.813], ["O", 0.391, 0.3395, 0.7001], ["O", 0.7615, 0.7686, 0.4971], ["La", 0.3518, 0.9809, 0.7862], ["O", 0.5203, 0.8208, 0.9566], ["La", 0.3727, 0.151, 0.5565], ["Hf", 0.4764, 0.6427, 0.5257], ["O", 0.3632, 0.1858, 0.769], ["O", 0.7929, 0.4976, 0.9415], ["O", 0.6552, 0.3193, 0.8829], ["O", 0.6379, 0.1205, 0.4586], ["O", 0.6049, 0.0128, 0.7481], ["O", 0.0524, 0.1696, 0.5906], ["La", 0.5673, 0.5344, 0.8844], ["O", 0.2342, 0.3849, 0.7753], ["La", 0.7813, 0.8077, 0.9143], ["La", 0.4455, 0.1294, 0.6896], ["O", 0.5325, 0.2604, 0.6352], ["O", 0.1229, 0.1269, 0.9936], ["O", 0.9725, 0.9658, 0.4882], ["O", 0.8881, 0.2608, 0.8561], ["O", 0.7647, 0.4871, 0.8317], ["Hf", 0.2566, 0.505, 0.8847], ["La", 0.4639, 0.4138, 0.7615], ["O", 0.4513, 0.8024, 0.7557], ["O", 0.395, 0.3686, 0.857], ["La", 0.7995, 0.1439, 0.7167], ["Hf", 0.6404, 0.8257, 0.7308], ["La", 0.1659, 0.2193, 0.7257], ["O", 0.1161, 0.1251, 0.4573], ["O", 0.4383, 0.4873, 0.4871], ["O", 0.5909, 0.1355, 0.5637], ["La", 0.9327, 0.1591, 0.531], ["O", 0.3094, 0.9607, 0.7045], ["O", 0.8087, 0.9964, 0.8635], ["La", 0.7914, 0.4914, 0.5377], ["O", 0.0998, 0.5816, 0.8984], ["O", 0.794, 0.2921, 0.4872], ["Hf", 0.5835, 0.699, 0.6287], ["La", 0.1153, 0.5472, 0.7476], ["O", 0.6418, 0.1349, 0.9857], ["O", 0.524, 0.8323, 0.6762], ["O", 0.962, 0.849, 0.6242], ["O", 0.7021, 0.3487, 0.7554], ["O", 0.9287, 0.652, 0.7714], ["O", 0.6081, 0.5811, 0.565], ["O", 0.8998, 0.6969, 0.8614], ["Hf", 0.7388, 0.302, 0.8181], ["O", 0.5924, 0.1861, 0.8195], ["O", 0.6586, 0.7101, 0.8646], ["O", 0.7205, 0.0638, 0.6454], ["O", 0.3513, 0.7416, 0.4854], ["La", 0.99, 0.8473, 0.7448], ["O", 0.2927, 0.8287, 0.8371], ["Hf", 0.2585, 0.2656, 0.8226], ["O", 0.0383, 0.3705, 0.7076], ["La", 0.2087, 0.4575, 0.5353], ["La", 0.094, 0.774, 0.868], ["O", 0.5901, 0.0587, 0.8967], ["O", 0.8321, 0.003, 0.5609], ["O", 0.4784, 0.7924, 0.5658], ["La", 0.1867, 0.1859, 0.9225], ["O", 0.0352, 0.0736, 0.8924], ["O", 0.1951, 0.7763, 0.6498], ["O", 0.459, 0.244, 0.9462], ["La", 0.999, 0.3347, 0.634], ["O", 0.7299, 0.7323, 0.6715], ["O", 0.8047, 0.9168, 0.7087], ["O", 0.8197, 0.132, 0.7917], ["O", 0.9718, 0.2729, 0.9553], ["O", 0.1254, 0.4984, 0.6099], ["O", 0.8042, 0.9729, 0.9611], ["O", 0.6747, 0.6487, 0.7526], ["O", 0.3392, 0.5986, 0.562], ["O", 0.7461, 0.8494, 0.7901], ["O", 0.2777, 0.9884, 0.9469], ["O", 0.9802, 0.6133, 0.6814], ["O", 0.1307, 0.6246, 0.9852], ["Hf", 0.3509, 0.6841, 0.7974], ["O", 0.2661, 0.267, 0.4953], ["Hf", 0.7762, 0.6691, 0.8113], ["O", 0.6127, 0.6181, 0.4633], ["O", 0.0107, 0.0736, 0.7021], ["Hf", 0.6914, 0.2171, 0.6124], ["Hf", 0.7964, 0.8921, 0.6429], ["O", 0.1319, 0.7438, 0.567], ["La", 0.4271, 0.8934, 0.8969], ["O", 0.5141, 0.9295, 0.8295], ["Hf", 0.045, 0.6595, 0.6245], ["La", 0.9368, 0.8171, 0.5431], ["La", 0.7977, 0.1521, 0.9197], ["Hf", 0.669, 0.0067, 0.8162], ["O", 0.1482, 0.619, 0.4618], ["O", 0.2549, 0.1701, 0.6579], ["O", 0.0206, 0.9175, 0.8121], ["La", 0.1377, 0.0065, 0.6408], ["O", 0.9871, 0.483, 0.497], ["O", 0.9756, 0.7739, 0.9474], ["O", 0.1956, 0.7686, 0.7474], ["O", 0.9069, 0.6191, 0.5815], ["O", 0.2632, 0.4318, 0.947], ["O", 0.7006, 0.8168, 0.5952], ["La", 0.7738, 0.5259, 0.7021], ["Hf", 0.342, 0.7736, 0.6997], ["La", 0.936, 0.4622, 0.8892], ["O", 0.3812, 0.6318, 0.8954], ["O", 0.3431, 0.5958, 0.7341], ["La", 0.403, 0.4415, 0.6373], ["O", 0.2956, 0.9598, 0.5897], ["O", 0.3269, 0.3393, 0.5769], ["La", 0.6307, 0.9451, 0.5395], ["O", 0.2061, 0.5963, 0.8227], ["O", 0.8217, 0.3137, 0.5762], ["O", 0.6268, 0.6277, 0.9776], ["O", 0.3381, 0.1274, 0.8628], ["O", 0.1201, 0.1548, 0.8022], ["Hf", 0.5054, 0.2089, 0.8806], ["O", 0.7982, 0.3002, 0.6624], ["Hf", 0.9701, 0.0836, 0.8334], ["O", 0.1512, 0.3433, 0.8688], ["O", 0.6004, 0.5333, 0.6558], ["O", 0.4554, 0.0133, 0.4947], ["Hf", 0.2986, 0.776, 0.5915]]}, "structure_after_r2scan": {"lattice_angstrom": [[10.99, 0.0, 0.0], [0.0, 10.99, 0.0], [0.0, 0.0, 30.887]], "sites_fractional": [["Si", 0.0175, 0.0133, 0.4427], ["Si", 0.2183, 0.2289, 0.447], ["Si", 0.027, 0.5291, 0.449], ["Si", 0.2565, 0.7159, 0.4453], ["Si", 0.508, 0.0415, 0.4472], ["Si", 0.733, 0.2288, 0.4448], ["Si", 0.5094, 0.5167, 0.4406], ["Si", 0.721, 0.7279, 0.4478], ["Ge", 0.1159, 0.3759, 0.4032], ["Si", 0.3699, 0.1371, 0.4015], ["Ge", 0.1342, 0.8654, 0.4055], ["Si", 0.3781, 0.6212, 0.3944], ["Ge", 0.623, 0.369, 0.4018], ["Si", 0.875, 0.1228, 0.4003], ["Ge", 0.6106, 0.8774, 0.4062], ["Si", 0.8767, 0.631, 0.4052], ["Si", 0.9961, 0.2493, 0.3559], ["Ge", 0.2522, 0.9992, 0.3571], ["Si", 0.0002, 0.7514, 0.3576], ["Ge", 0.2466, 0.4939, 0.3546], ["Si", 0.4963, 0.2514, 0.3552], ["Ge", 0.7466, 0.9956, 0.3571], ["Si", 0.5004, 0.753, 0.3549], ["Ge", 0.7541, 0.5013, 0.3576], ["Si", 0.1236, 0.1264, 0.3113], ["Si", 0.3764, 0.3736, 0.3113], ["Si", 0.1236, 0.6264, 0.3113], ["Si", 0.3764, 0.8736, 0.3113], ["Si", 0.6236, 0.1264, 0.3113], ["Si", 0.8764, 0.3736, 0.3113], ["Si", 0.6236, 0.6264, 0.3113], ["Si", 0.8764, 0.8736, 0.3113], ["Si", 0.9986, 0.0014, 0.2678], ["Si", 0.2514, 0.2486, 0.2678], ["Si", 0.9986, 0.5014, 0.2678], ["Si", 0.2514, 0.7486, 0.2678], ["Si", 0.4986, 0.0014, 0.2678], ["Si", 0.7514, 0.2486, 0.2678], ["Si", 0.4986, 0.5014, 0.2678], ["Si", 0.7514, 0.7486, 0.2678], ["Ge", 0.1236, 0.3736, 0.2234], ["Si", 0.3764, 0.1264, 0.2234], ["Ge", 0.1236, 0.8736, 0.2234], ["Si", 0.3764, 0.6264, 0.2234], ["Ge", 0.6236, 0.3736, 0.2234], ["Si", 0.8764, 0.1264, 0.2234], ["Ge", 0.6236, 0.8736, 0.2234], ["Si", 0.8764, 0.6264, 0.2234], ["Si", 0.9986, 0.2486, 0.1779], ["Ge", 0.2514, 0.0014, 0.1779], ["Si", 0.9986, 0.7486, 0.1779], ["Ge", 0.2514, 0.5014, 0.1779], ["Si", 0.4986, 0.2486, 0.1779], ["Ge", 0.7514, 0.0014, 0.1779], ["Si", 0.4986, 0.7486, 0.1779], ["Ge", 0.7514, 0.5014, 0.1779], ["Si", 0.1236, 0.1264, 0.1334], ["Si", 0.3764, 0.3736, 0.1334], ["Si", 0.1236, 0.6264, 0.1334], ["Si", 0.3764, 0.8736, 0.1334], ["Si", 0.6236, 0.1264, 0.1334], ["Si", 0.8764, 0.3736, 0.1334], ["Si", 0.6236, 0.6264, 0.1334], ["Si", 0.8764, 0.8736, 0.1334], ["Si", 0.0014, 0.997, 0.0901], ["Si", 0.2542, 0.2487, 0.0894], ["Si", 0.9989, 0.4988, 0.0907], ["Si", 0.253, 0.7471, 0.0872], ["Si", 0.4996, 0.9992, 0.0898], ["Si", 0.7439, 0.2576, 0.0902], ["Si", 0.4962, 0.504, 0.0865], ["Si", 0.7542, 0.7472, 0.0907], ["Ge", 0.1225, 0.3724, 0.0463], ["Si", 0.3819, 0.1263, 0.0443], ["Ge", 0.1132, 0.8601, 0.0429], ["Si", 0.3792, 0.631, 0.0377], ["Ge", 0.6142, 0.3721, 0.0402], ["Si", 0.876, 0.1327, 0.0519], ["Ge", 0.6227, 0.8654, 0.0465], ["Si", 0.8761, 0.6216, 0.0465], ["Si", 0.0119, 0.2282, 0.0051], ["Ge", 0.2389, 0.0048, 0.0047], ["Si", 0.0076, 0.7147, 0.9975], ["Ge", 0.2292, 0.5083, 0.997], ["Si", 0.5158, 0.2234, 0.9937], ["Ge", 0.739, 0.0205, 0.0098], ["Si", 0.5338, 0.7329, 0.9945], ["Ge", 0.7397, 0.514, 0.9979], ["O", 0.4041, 0.6826, 0.6383], ["O", 0.5081, 0.5538, 0.8087], ["O", 0.41, 0.3061, 0.7018], ["O", 0.764, 0.7686, 0.4961], ["La", 0.3485, 0.9705, 0.7821], ["O", 0.526, 0.8171, 0.9521], ["La", 0.3387, 0.1553, 0.5594], ["Hf", 0.4796, 0.649, 0.5231], ["O", 0.3599, 0.1775, 0.7781], ["O", 0.7887, 0.4778, 0.945], ["O", 0.6546, 0.3282, 0.8812], ["O", 0.6356, 0.1197, 0.46], ["O", 0.6149, 0.0225, 0.7429], ["O", 0.0891, 0.1717, 0.5795], ["La", 0.5804, 0.5399, 0.887], ["O", 0.2463, 0.3783, 0.774], ["La", 0.7795, 0.8315, 0.912], ["La", 0.4784, 0.0933, 0.6718], ["O", 0.5691, 0.2896, 0.6343], ["O", 0.1191, 0.1249, 0.9961], ["O", 0.9603, 0.9729, 0.4895], ["O", 0.8914, 0.271, 0.8573], ["O", 0.7853, 0.4991, 0.8337], ["Hf", 0.2636, 0.504, 0.8834], ["La", 0.4786, 0.3668, 0.7675], ["O", 0.4717, 0.7994, 0.7518], ["O", 0.3897, 0.3692, 0.8559], ["La", 0.8192, 0.157, 0.7151], ["Hf", 0.655, 0.8339, 0.7272], ["La", 0.2079, 0.2201, 0.7199], ["O", 0.1123, 0.1243, 0.4579], ["O", 0.4406, 0.4911, 0.4864], ["O", 0.5614, 0.1173, 0.5774], ["La", 0.9431, 0.1726, 0.5279], ["O", 0.3128, 0.9663, 0.7012], ["O", 0.803, 0.0146, 0.8605], ["La", 0.7927, 0.4952, 0.5377], ["O", 0.1079, 0.594, 0.8913], ["O", 0.7879, 0.2934, 0.4873], ["Hf", 0.589, 0.7112, 0.623], ["La", 0.139, 0.5434, 0.7451], ["O", 0.6384, 0.1396, 0.9873], ["O", 0.5253, 0.855, 0.6718], ["O", 0.9645, 0.8612, 0.6227], ["O", 0.7189, 0.364, 0.7543], ["O", 0.9688, 0.6668, 0.783], ["O", 0.6112, 0.5904, 0.5635], ["O", 0.8981, 0.7235, 0.8633], ["Hf", 0.7497, 0.3178, 0.8186], ["O", 0.5931, 0.2081, 0.8166], ["O", 0.6597, 0.7167, 0.8613], ["O", 0.7079, 0.0743, 0.6522], ["O", 0.3493, 0.7458, 0.4844], ["La", 0.9958, 0.8268, 0.7361], ["O", 0.3186, 0.815, 0.8336], ["Hf", 0.2426, 0.2609, 0.8233], ["O", 0.0931, 0.3814, 0.6995], ["La", 0.2088, 0.4642, 0.5356], ["La", 0.0996, 0.7555, 0.8427], ["O", 0.5825, 0.072, 0.8997], ["O", 0.818, 0.0494, 0.5717], ["O", 0.4835, 0.7966, 0.5648], ["La", 0.1843, 0.1877, 0.9243], ["O", 0.0468, 0.0781, 0.887], ["O", 0.1971, 0.7735, 0.649], ["O", 0.4626, 0.259, 0.9463], ["La", 0.0195, 0.3176, 0.6334], ["O", 0.7284, 0.7548, 0.6672], ["O", 0.8251, 0.9283, 0.7058], ["O", 0.8203, 0.1495, 0.7902], ["O", 0.9716, 0.2723, 0.9568], ["O", 0.1136, 0.5014, 0.6079], ["O", 0.8108, 0.9944, 0.9596], ["O", 0.7143, 0.6629, 0.7487], ["O", 0.3427, 0.605, 0.5594], ["O", 0.744, 0.8597, 0.7884], ["O", 0.2813, 0.9927, 0.9496], ["O", 0.9796, 0.631, 0.6844], ["O", 0.1106, 0.6156, 0.984], ["Hf", 0.3844, 0.6705, 0.793], ["O", 0.253, 0.2754, 0.4951], ["Hf", 0.7854, 0.6801, 0.8133], ["O", 0.6135, 0.6207, 0.4613], ["O", 0.0228, 0.1256, 0.6838], ["Hf", 0.7093, 0.2121, 0.6089], ["Hf", 0.7983, 0.9125, 0.6393], ["O", 0.1252, 0.7402, 0.5669], ["La", 0.4242, 0.9092, 0.8955], ["O", 0.5145, 0.9588, 0.8275], ["Hf", 0.0415, 0.6607, 0.624], ["La", 0.9296, 0.8207, 0.5448], ["La", 0.7896, 0.1711, 0.9185], ["Hf", 0.6706, 0.0223, 0.809], ["O", 0.148, 0.6173, 0.4618], ["O", 0.2941, 0.1584, 0.6417], ["O", 0.0228, 0.9308, 0.8016], ["La", 0.1475, 0.0042, 0.6379], ["O", 0.9868, 0.4798, 0.4968], ["O", 0.933, 0.761, 0.9569], ["O", 0.2094, 0.7773, 0.7461], ["O", 0.8992, 0.6295, 0.5825], ["O", 0.2507, 0.4335, 0.9467], ["O", 0.7136, 0.8293, 0.5898], ["La", 0.7721, 0.523, 0.6972], ["Hf", 0.3508, 0.7757, 0.6966], ["La", 0.9456, 0.4683, 0.8946], ["O", 0.3939, 0.6195, 0.897], ["O", 0.3525, 0.599, 0.7295], ["La", 0.4209, 0.4337, 0.6406], ["O", 0.2892, 0.9503, 0.585], ["O", 0.3312, 0.3531, 0.5783], ["La", 0.6229, 0.9606, 0.5381], ["O", 0.2351, 0.5872, 0.8179], ["O", 0.835, 0.3174, 0.5741], ["O", 0.6265, 0.6243, 0.978], ["O", 0.3298, 0.1326, 0.8668], ["O", 0.1054, 0.1705, 0.7951], ["Hf", 0.5002, 0.2182, 0.8791], ["O", 0.8181, 0.3037, 0.66], ["Hf", 0.9696, 0.086, 0.8304], ["O", 0.1455, 0.3481, 0.8704], ["O", 0.6079, 0.5496, 0.653], ["O", 0.4496, 0.0176, 0.4943], ["Hf", 0.2973, 0.7709, 0.5894]]}, "definitions": "The barrier for holes is the channel's valence edge less the insulator's, and that for electrons is the insulator's conduction edge less the channel's. By our own rule, the glass's valence edge passes over one filled level for every 20 anions, which in oxides usually puts it 0.2 to 0.7 eV under the highest, and with nitrogen can put it further. Its conduction edge passes over up to as many empty levels that are spread over fewer than ten atoms.", "run_times": ["r²SCAN and HSE06 on the channel's crystal in our DFT code (8 atoms): 120 s on 16 vCPUs (Intel Xeon).", "melt, quench and vibrations of the glass with PET-MAD, 6 runs (100 atoms): 1,805 to 3,463 s each on 4 vCPUs (AMD EPYC).", "r²SCAN relaxation of the glass in our DFT code, 6 runs (100 atoms): 272 to 474 s each on 16 vCPUs (AMD EPYC, Intel Xeon).", "levels of the glass in our DFT code, once with HSE06 and twice with dielectric-dependent PBE0, 6 runs (100 atoms): 453 to 999 s each on 16 vCPUs (AMD EPYC, Intel Xeon).", "melt and quench of the insulator on the channel with PET-MAD, 10 runs (212 atoms): 571 to 1,368 s each on 16 vCPUs (AMD EPYC, Intel Xeon).", "r²SCAN relaxation of the stack in our DFT code, 10 runs (212 atoms): 209 to 742 s each on 16 vCPUs (AMD EPYC, Intel Xeon)."]}